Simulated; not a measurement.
{"molecule": "Zr(NMe2)2(OH)2", "what": "How bis(dimethylamido)dihydroxozirconium ionises, takes up an electron and breaks into ions, in the gas", "formula": "C4H14N2O2Zr", "ligands": {"NMe2": "dimethylamido", "OH": "hydroxo"}, "about": "Each species is calculated as one molecule in vacuum, in its lowest form found. Molecules are chosen to fill series, and some have never been made.", "series": ["The ions of M(NMe2)2(OH)2, in the gas", "The ions of Zr(OH)2X2, in the gas", "The ions of Zr(NMe2)2X2, in the gas", "The ions of Zr(NMe2)ₙ(OH)2, in the gas", "The ions of Zr(NMe2)₄₋ₙ(OH)ₙ, in the gas", "The ions of Zr(NMe2)2(OH)ₙ, in the gas", "Ions by the loss of NMe2 from M(NMe2)2(OH)2, in the gas", "Ions by the loss of X from Zr(OH)2X2, in the gas", "Ions by the loss of NMe2 from Zr(NMe2)2X2, in the gas", "Ions by the loss of NMe2 from Zr(NMe2)₄₋ₙ(OH)ₙ, in the gas", "Ions by the loss of NMe2 from Zr(NMe2)2(OH)ₙ, in the gas", "Ions by the loss of OH from M(NMe2)2(OH)2, in the gas", "Ions by the loss of OH from Zr(OH)2X2, in the gas", "Ions by the loss of X from Zr(NMe2)2X2, in the gas", "Ions by the loss of OH from Zr(NMe2)ₙ(OH)2, in the gas", "Ions by the loss of OH from Zr(NMe2)₄₋ₙ(OH)ₙ, in the gas"], "method": {"program": "PySCF 2.15.1, with density fitting. Our own code converges most of its orbitals, by direct minimisation, moves the atoms, and does some of its sums in a faster order.", "structures": "Relaxed in ωB97X-D3(BJ) and def2-TZVP (def2-SVP on C and H past 12 atoms), with core potentials beyond Kr, and with diffuse s and p functions for an anion. Differences of its forces gave the harmonic vibrations. Hirshfeld's charges and spins rest on spherical, spin-restricted Hartree–Fock atoms in their ground configurations, with fractional fillings.", "search": "A neutral's shapes, conformers and spins were searched with the learned potential OrbMol-v2, and then with DFT. Each ion was relaxed in its likely spins, first in def2-SVP, from the neutral's structure, from forms that the potential proposed and, with up to 8 atoms, from stretched and bent ones. NMe2⁺ also started with a hydrogen moved on to the radical's N, O or S. An ion is given in the lowest form that any start reached, even if its bonds changed. Other isomers weren't searched for, and may lie lower. For Zr(NMe2)(OH)2⁻, a low form with other bonds that the search had passed over was then tried in ωB97M-V. Whatever its spin, such a further form is given only if, with the shared terms, it's over 0.05 eV below the first in ωB97M-V, and below it in another functional too.", "energies": "Differences of single points on those structures, with all electrons and scalar relativity (X2C), in x2c-TZVPPall with diffuse s, p and d functions (on H, x2c-TZVPall with a diffuse s). Each electronic state is the lowest found in ωB97X-D3(BJ), and the other methods start from it. Open shells are unrestricted, and so is a singlet where that was found to lower it. The main method is ωB97M-V, whose VV10 term is added after convergence, and B2GP-PLYP is a double hybrid. Each species has the spin that is lowest in ωB97M-V, unless all three other functionals put another lower. PBE0, and r²SCAN more so, tend to spread a hole or an extra electron too widely, which makes such ions too stable. An anion counts only if it holds its electron, in ωB97M-V and at its own structure, since the energy of one that doesn't depends on the basis.", "shared_terms": "Every method's value includes the same spin–orbit shift, from two-component X2C with Boettger's screening, in a split-valence basis, with 30% exact and 70% non-collinear Slater exchange, whose spin part is scaled where a transition metal's spin would otherwise change. In tests that scaling itself lowered a state by up to 0.14 eV (2% of an ionisation energy), and which states had it isn't recorded. The shift can also miss much of a degenerate level's lowering, which matters most in small radicals of heavy metals. Adiabatic values and thresholds are for 0 K, with the same unscaled zero-point energies. Vertical ones have none. An affinity is positive where the anion lies below the neutral.", "neutrals_whose_search_was_refined_in_PBE0-D3(BJ)_in_dft": ["Zr(NMe2)2(OH)2", "Zr(NMe2)(OH)2", "NMe2", "Zr(NMe2)2(OH)", "OH"]}, "checks_against_measurements": ["On 24 measured vertical ionisation energies of transition metals' compounds (d⁰ and d¹⁰ halides and oxides, metallocenes and two carbonyls), ωB97M-V is off by a mean of 0.22 eV (2.3%), which passes the limit of 5% that was set beforehand, as do its trends. It had no case like this one, so this counts as unchecked.", "On 23 measured adiabatic ionisation energies of transition metals' compounds (small oxides, carbonyls, Cp compounds and three monofluorides), ωB97M-V is off by a mean of 0.22 eV (2.9%), which passes the limit of 5% that was set beforehand, as do its trends. It had no case like this one, so this counts as unchecked.", "On 36 measured adiabatic electron affinities of transition metals' compounds (mostly oxides and carbonyls, with only two halides), ωB97M-V is off by a mean of 0.20 eV (9.8%), which passes the limit of 12% that was set beforehand, as do its trends. It had no case like this one, so this counts as unchecked.", "On 14 measured vertical detachment energies (two thirds of them of metal halides' closed-shell anions), ωB97M-V is off by a mean of 0.13 eV (2.7%), but that is too few to judge. It gave no value for 1 more. Its mean signed error is -2.0%, and its largest is 0.22 eV. Its differences between related molecules are 17% off, and 5 of the 5 that are clearly not zero have the right sign. The other methods' mean errors are PBE0-D3(BJ) 11.1% on 14, r²SCAN-D4 15.0% on 14, B2GP-PLYP-D3(BJ) 5.4% on 14, CCSD(T) 1.2% on 14.", "On 16 measured thresholds of dissociative ionisation (of halomethanes, three hydrides and three carbonyls), ωB97M-V is off by a mean of 0.25 eV (2.1%), which passes the limit of 3% that was set beforehand, as do its trends. It had no case like this one, so this counts as unchecked.", "Vertical affinities and the other thresholds have no check of their own."], "check_of_the_search": "120 of these molecules, of up to 25 atoms, were drawn at random and calculated again from other starts, with twice the search. Of 63 main-group ones, 59 kept their ionisation energies and adiabatic affinity within 0.05 eV (about 0.5% of an ionisation energy), and in 1 a value changed by over 0.2 eV or only one search found the ion. Of 57 with a transition metal, 54 kept their ionisation energies and adiabatic affinity within 0.05 eV (about 0.5% of an ionisation energy), and in none a value changed by over 0.2 eV or only one search found the ion.", "check_in_a_second_code": "Psi4 1.11 repeated ωB97M-V's single points for 56 small molecules drawn at random, from its own first guess and with no search for the electronic state. Of 99 adiabatic ionisation energies and affinities, 88 agree within 0.02 eV (about 0.2% of an ionisation energy, or 1% of an affinity), and 9 differ by over 0.1 eV. In 8 of those Psi4's total energies are the higher, as they would be if it stopped in a higher state. The median difference is 0.3 meV. ", "ionisation": {"vertical_ionisation_energy": {"eV": {"ωB97M-V": 7.75, "PBE0-D3(BJ)": 7.51, "r²SCAN-D4": 7.27, "B2GP-PLYP-D3(BJ)": 7.74}, "agreement": "They agree on its sign, and span 0.48 eV (6% of ωB97M-V's).", "of_which_eV": {"spin–orbit": 0.0}}, "adiabatic_ionisation_energy": {"eV": {"ωB97M-V": 7.05, "PBE0-D3(BJ)": 6.82, "r²SCAN-D4": 6.68, "B2GP-PLYP-D3(BJ)": 7.01}, "agreement": "They agree on its sign, and span 0.37 eV (5% of ωB97M-V's).", "of_which_eV": {"zero-point": 0.03, "spin–orbit": 0.0}}, "the_ion's_relaxation_from_the_neutral's_structure_in_ωB97M-V_eV": -0.73, "the_orbital_that_is_emptied_in_ωB97M-V": {"percent_on": {"N 2p": 68, "H 1s": 17, "Zr 4d": 6}, "rms_radius_Å": 1.6, "without_that_electron_it_is_a": "doublet"}}, "attachment": {"adiabatic_electron_affinity": {"eV": {"ωB97M-V": -0.49, "PBE0-D3(BJ)": -0.48, "r²SCAN-D4": -0.38, "B2GP-PLYP-D3(BJ)": -0.56}, "agreement": "They agree on its sign, and span 0.18 eV (37% of ωB97M-V's).", "of_which_eV": {"zero-point": 0.06, "spin–orbit": 0.0}}, "anion's_vertical_detachment_energy": {"eV": {"ωB97M-V": 0.59, "PBE0-D3(BJ)": 0.61, "r²SCAN-D4": 0.63, "B2GP-PLYP-D3(BJ)": 0.5}, "agreement": "They agree on its sign, and span 0.13 eV (22% of ωB97M-V's).", "of_which_eV": {"spin–orbit": 0.0}}, "the_extra_electron's_orbital_in_the_relaxed_anion_in_ωB97M-V": {"percent_on": {"Zr 4d": 60, "Zr 5s": 28}, "rms_radius_Å": 2.1, "without_that_electron_it_is_a": "singlet"}, "notes": ["At the neutral's structure, Zr(NMe2)2(OH)2⁻ isn't bound in these calculations, so no vertical affinity is given.", "In ωB97M-V the anion lies above the neutral and a free electron, so it's at best metastable."]}, "breaking": {"a_threshold_is": "The least energy that an electron has to bring, for two parts at rest in their lowest forms. An ion can appear later than that, since no barrier or rate of breaking is calculated, and attachment happens only at the molecule's resonances, which aren't calculated either. A negative threshold means that the step gives out energy. To break a bond into neutrals or an ion pair, an electron usually has to excite the molecule first, which can take several eV more than the energy given. Only the breaks that are listed were calculated, and another, such as one within a ligand or the loss of H2 or HX, may need less.", "breaks": [{"parts": [{"species": "Zr(NMe2)(OH)2", "name": "(dimethylamido)dihydroxozirconium", "spins": {"Zr(NMe2)(OH)2": "doublet", "Zr(NMe2)(OH)2⁺": "singlet", "Zr(NMe2)(OH)2⁻": "singlet"}, "in_ωB97M-V_eV": {"adiabatic ionisation energy": 5.85, "adiabatic electron affinity": 0.17}}, {"species": "NMe2", "name": "dimethylaminyl radical", "spins": {"NMe2": "doublet", "NMe2⁺": "singlet", "NMe2⁻": "singlet"}, "in_ωB97M-V_eV": {"adiabatic ionisation energy, to NMe2⁺ (rearranged)": 5.76, "adiabatic electron affinity": 0.47}, "notes": ["NMe2⁺ has 1 stretched or broken C–H bond (1.97 Å) and 1 new N–H contact at a bonding distance (1.02 Å).", "In the search's def2-SVP, the lowest form with the neutral's bonds is a triplet 3.2 eV higher, which may not be a minimum."]}], "thresholds": [{"bond dissociation energy at 0 K": "Zr(NMe2)2(OH)2 → Zr(NMe2)(OH)2 + NMe2", "eV": {"ωB97M-V": 3.66, "PBE0-D3(BJ)": 3.53, "r²SCAN-D4": 3.42, "B2GP-PLYP-D3(BJ)": 3.75}, "agreement": "They agree on its sign, and span 0.33 eV (9% of ωB97M-V's).", "of_which_eV": {"zero-point": -0.08, "spin–orbit": 0.0}}, {"dissociative ionisation": "e⁻ + Zr(NMe2)2(OH)2 → Zr(NMe2)(OH)2⁺ + NMe2 + 2 e⁻", "eV": {"ωB97M-V": 9.51, "PBE0-D3(BJ)": 9.39, "r²SCAN-D4": 9.3, "B2GP-PLYP-D3(BJ)": 9.58}, "agreement": "They agree on its sign, and span 0.28 eV (3% of ωB97M-V's).", "of_which_eV": {"zero-point": -0.04, "spin–orbit": 0.0}, "dissociation_energy_of_Zr(NMe2)2(OH)2⁺_into_these_in_ωB97M-V_eV": 2.46}, {"dissociative ionisation": "e⁻ + Zr(NMe2)2(OH)2 → Zr(NMe2)(OH)2 + NMe2⁺ (rearranged) + 2 e⁻", "eV": {"ωB97M-V": 9.42, "PBE0-D3(BJ)": 9.41, "r²SCAN-D4": 9.41, "B2GP-PLYP-D3(BJ)": 9.48}, "agreement": "They agree on its sign, and span 0.07 eV (1% of ωB97M-V's).", "of_which_eV": {"zero-point": 0.06, "spin–orbit": 0.0}, "dissociation_energy_of_Zr(NMe2)2(OH)2⁺_into_these_in_ωB97M-V_eV": 2.37}, {"dissociative attachment": "e⁻ + Zr(NMe2)2(OH)2 → Zr(NMe2)(OH)2⁻ + NMe2", "eV": {"ωB97M-V": 3.49, "PBE0-D3(BJ)": 3.38, "r²SCAN-D4": 3.3, "B2GP-PLYP-D3(BJ)": 3.48}, "agreement": "They agree on its sign, and span 0.19 eV (5% of ωB97M-V's).", "of_which_eV": {"zero-point": -0.14, "spin–orbit": 0.0}, "dissociation_energy_of_Zr(NMe2)2(OH)2⁻_into_these_in_ωB97M-V_eV": 3.0}, {"dissociative attachment": "e⁻ + Zr(NMe2)2(OH)2 → Zr(NMe2)(OH)2 + NMe2⁻", "eV": {"ωB97M-V": 3.2, "PBE0-D3(BJ)": 3.13, "r²SCAN-D4": 3.02, "B2GP-PLYP-D3(BJ)": 3.29}, "agreement": "They agree on its sign, and span 0.27 eV (8% of ωB97M-V's).", "of_which_eV": {"zero-point": -0.16, "spin–orbit": 0.0}, "dissociation_energy_of_Zr(NMe2)2(OH)2⁻_into_these_in_ωB97M-V_eV": 2.7}, {"ion pair": "e⁻ + Zr(NMe2)2(OH)2 → Zr(NMe2)(OH)2⁺ + NMe2⁻ + e⁻", "eV": {"ωB97M-V": 9.05, "PBE0-D3(BJ)": 8.99, "r²SCAN-D4": 8.9, "B2GP-PLYP-D3(BJ)": 9.12}, "agreement": "They agree on its sign, and span 0.22 eV (2% of ωB97M-V's).", "of_which_eV": {"zero-point": -0.11, "spin–orbit": 0.0}}]}, {"parts": [{"species": "Zr(NMe2)2(OH)", "name": "bis(dimethylamido)(hydroxo)zirconium", "spins": {"Zr(NMe2)2(OH)": "doublet", "Zr(NMe2)2(OH)⁺": "singlet", "Zr(NMe2)2(OH)⁻": "singlet"}, "in_ωB97M-V_eV": {"adiabatic ionisation energy": 5.49, "adiabatic electron affinity": 0.15}}, {"species": "OH", "name": "hydroxyl radical", "spins": {"OH": "doublet", "OH⁺": "triplet", "OH⁻": "singlet"}, "in_ωB97M-V_eV": {"adiabatic ionisation energy": 12.98, "adiabatic electron affinity": 1.7}}], "thresholds": [{"bond dissociation energy at 0 K": "Zr(NMe2)2(OH)2 → Zr(NMe2)2(OH) + OH", "eV": {"ωB97M-V": 5.44, "PBE0-D3(BJ)": 5.23, "r²SCAN-D4": 5.24, "B2GP-PLYP-D3(BJ)": 5.45}, "agreement": "They agree on its sign, and span 0.22 eV (4% of ωB97M-V's).", "of_which_eV": {"zero-point": -0.09, "spin–orbit": 0.0}}, {"dissociative ionisation": "e⁻ + Zr(NMe2)2(OH)2 → Zr(NMe2)2(OH)⁺ + OH + 2 e⁻", "eV": {"ωB97M-V": 10.93, "PBE0-D3(BJ)": 10.72, "r²SCAN-D4": 10.73, "B2GP-PLYP-D3(BJ)": 10.88}, "agreement": "They agree on its sign, and span 0.21 eV (2% of ωB97M-V's).", "of_which_eV": {"zero-point": -0.03, "spin–orbit": 0.0}, "dissociation_energy_of_Zr(NMe2)2(OH)2⁺_into_these_in_ωB97M-V_eV": 3.88}, {"dissociative ionisation": "e⁻ + Zr(NMe2)2(OH)2 → Zr(NMe2)2(OH) + OH⁺ + 2 e⁻", "eV": {"ωB97M-V": 18.42, "PBE0-D3(BJ)": 18.19, "r²SCAN-D4": 18.23, "B2GP-PLYP-D3(BJ)": 18.37}, "agreement": "They agree on its sign, and span 0.23 eV (1% of ωB97M-V's).", "of_which_eV": {"zero-point": -0.13, "spin–orbit": 0.0}, "dissociation_energy_of_Zr(NMe2)2(OH)2⁺_into_these_in_ωB97M-V_eV": 11.37}, {"dissociative attachment": "e⁻ + Zr(NMe2)2(OH)2 → Zr(NMe2)2(OH)⁻ + OH", "eV": {"ωB97M-V": 5.3, "PBE0-D3(BJ)": 5.11, "r²SCAN-D4": 5.12, "B2GP-PLYP-D3(BJ)": 5.21}, "agreement": "They agree on its sign, and span 0.19 eV (4% of ωB97M-V's).", "of_which_eV": {"zero-point": -0.16, "spin–orbit": 0.0}, "dissociation_energy_of_Zr(NMe2)2(OH)2⁻_into_these_in_ωB97M-V_eV": 4.81}, {"dissociative attachment": "e⁻ + Zr(NMe2)2(OH)2 → Zr(NMe2)2(OH) + OH⁻", "eV": {"ωB97M-V": 3.74, "PBE0-D3(BJ)": 3.66, "r²SCAN-D4": 3.63, "B2GP-PLYP-D3(BJ)": 3.71}, "agreement": "They agree on its sign, and span 0.11 eV (3% of ωB97M-V's).", "of_which_eV": {"zero-point": -0.09, "spin–orbit": 0.0}, "dissociation_energy_of_Zr(NMe2)2(OH)2⁻_into_these_in_ωB97M-V_eV": 3.25}, {"ion pair": "e⁻ + Zr(NMe2)2(OH)2 → Zr(NMe2)2(OH)⁺ + OH⁻ + e⁻", "eV": {"ωB97M-V": 9.23, "PBE0-D3(BJ)": 9.14, "r²SCAN-D4": 9.12, "B2GP-PLYP-D3(BJ)": 9.14}, "agreement": "They agree on its sign, and span 0.11 eV (1% of ωB97M-V's).", "of_which_eV": {"zero-point": -0.02, "spin–orbit": 0.0}}]}], "notes": ["In ωB97M-V the lowest dissociative ionisation here is e⁻ + Zr(NMe2)2(OH)2 → Zr(NMe2)(OH)2 + NMe2⁺ (rearranged) + 2 e⁻, at 9.42 eV. Another is lower in PBE0-D3(BJ) and r²SCAN-D4.", "Of the thresholds given, the lowest whose ion keeps its own bonds is e⁻ + Zr(NMe2)2(OH)2 → Zr(NMe2)(OH)2⁺ + NMe2 + 2 e⁻, at 9.51 eV.", "In ωB97M-V the lowest dissociative attachment here is e⁻ + Zr(NMe2)2(OH)2 → Zr(NMe2)(OH)2 + NMe2⁻, at 3.20 eV. It's the lowest in the other methods too."]}, "structures": [{"species": "Zr(NMe2)2(OH)2", "spin": "singlet", "in_ωB97X-D3(BJ)": {"parts": [{"part": "Zr", "count": 1, "Hirshfeld_charge_e": 0.76}, {"part": "NMe2", "count": 1, "distances_Å": {"Zr–N": 2.04}, "Hirshfeld_charge_e": -0.16}, {"part": "NMe2", "count": 1, "distances_Å": {"Zr–N": 2.028}, "Hirshfeld_charge_e": -0.13}, {"part": "OH", "count": 2, "distances_Å": {"Zr–O": 1.949}, "Hirshfeld_charge_e": -0.23}], "angles_degrees": {"N–Zr–N": [106], "N–Zr–O": [107, 108, 111, 112], "O–Zr–O": [113]}, "zero_point_energy_eV": 5.109, "atoms_Å": "Zr 0.000 0.000 0.000; C -0.272 -3.106 -0.639; N -0.524 -1.720 -0.963; C -1.270 -1.544 -2.194; H -1.213 -3.675 -0.500; H 0.304 -3.617 -1.436; H 0.304 -3.180 0.296; H -0.735 -1.963 -3.069; H -1.429 -0.469 -2.403; H -2.269 -2.020 -2.149; C 1.160 -0.493 2.921; N 1.262 -0.571 1.481; C 2.527 -1.101 1.009; H 1.953 0.148 3.355; H 0.186 -0.069 3.210; H 1.250 -1.492 3.391; H 2.550 -1.125 -0.096; H 2.695 -2.140 1.358; H 3.388 -0.489 1.342; O -1.545 0.848 0.833; H -2.466 1.077 0.939; O 0.872 1.153 -1.314; H 1.379 1.797 -1.803"}}, {"species": "Zr(NMe2)2(OH)2⁺", "spin": "doublet", "⟨S²⟩_in_ωB97M-V": 0.77, "starts_relaxed": {"by the learned potential": 36, "by DFT": 3}, "in_ωB97X-D3(BJ)": {"parts": [{"part": "Zr", "count": 1, "Hirshfeld_charge_e": 0.88, "Hirshfeld_spin": -0.04}, {"part": "NMe2", "count": 1, "distances_Å": {"Zr–N": 2.207}, "Hirshfeld_charge_e": 0.39, "Hirshfeld_spin": 0.87}, {"part": "NMe2", "count": 1, "distances_Å": {"Zr–N": 1.999}, "Hirshfeld_charge_e": 0.06, "Hirshfeld_spin": 0.17}, {"part": "OH", "count": 2, "distances_Å": {"Zr–O": 1.915}, "Hirshfeld_charge_e": -0.17, "Hirshfeld_spin": 0.0}], "angles_degrees": {"N–Zr–N": [93], "N–Zr–O": [105, 111], "O–Zr–O": [126]}, "zero_point_energy_eV": 5.138, "atoms_Å": "Zr 0.000 0.000 0.000; C -1.495 -2.829 -0.337; N -0.631 -1.872 -0.985; C -0.098 -2.279 -2.262; H -2.352 -3.065 -0.994; H -0.945 -3.772 -0.167; H -1.865 -2.438 0.620; H 0.472 -3.219 -2.147; H 0.553 -1.501 -2.681; H -0.926 -2.482 -2.965; C 1.474 -1.486 2.220; N 1.553 -0.887 0.892; C 2.883 -0.959 0.297; H 2.176 -0.995 2.915; H 0.458 -1.383 2.631; H 1.729 -2.559 2.179; H 2.892 -0.475 -0.692; H 3.200 -2.010 0.176; H 3.626 -0.450 0.935; O -1.384 0.393 1.264; H -2.069 0.832 1.773; O 0.582 1.134 -1.430; H 0.702 1.881 -2.020"}}, {"species": "Zr(NMe2)2(OH)2⁻", "spin": "doublet", "⟨S²⟩_in_ωB97M-V": 0.75, "starts_relaxed": {"by the learned potential": 36, "by DFT": 3}, "in_ωB97X-D3(BJ)": {"parts": [{"part": "Zr", "count": 1, "Hirshfeld_charge_e": 0.47, "Hirshfeld_spin": 0.81}, {"part": "NMe2", "count": 2, "distances_Å": {"Zr–N": 2.137}, "Hirshfeld_charge_e": -0.41, "Hirshfeld_spin": 0.06}, {"part": "OH", "count": 2, "distances_Å": {"Zr–O": 2.044}, "Hirshfeld_charge_e": -0.32, "Hirshfeld_spin": 0.04}], "angles_degrees": {"N–Zr–N": [94], "N–Zr–O": [93, 146, 147], "O–Zr–O": [100]}, "zero_point_energy_eV": 5.044, "atoms_Å": "Zr 0.000 0.000 0.000; C -0.086 -3.083 -0.707; N -0.053 -1.743 -1.236; C -0.317 -1.743 -2.654; H -1.070 -3.584 -0.866; H 0.680 -3.742 -1.182; H 0.112 -3.075 0.377; H 0.441 -2.333 -3.222; H -0.309 -0.713 -3.042; H -1.308 -2.192 -2.903; C 1.539 -0.513 2.748; N 1.437 -0.832 1.345; C 2.584 -1.585 0.904; H 2.459 0.074 2.985; H 0.670 0.083 3.067; H 1.585 -1.428 3.384; H 2.502 -1.821 -0.169; H 2.688 -2.552 1.452; H 3.543 -1.036 1.057; O -0.903 1.085 1.479; H -1.810 1.326 1.664; O -0.312 1.254 -1.583; H -0.020 2.141 -1.791"}}], "run_times": ["ωB97X-D3(BJ) relaxations of a neutral species, with its vibrations, and its single points in four functionals and with spin–orbit coupling, and its ions at that structure, its Hartree–Fock orbitals and its dipole in small fields, in PySCF, 3 runs (14 to 23 atoms): 1,320 to 2,909 s each on 8 vCPUs (AMD EPYC).", "search over the ions' shapes, conformers and spins, with the learned potential OrbMol-v2, 4 runs (9 to 23 atoms): 78 to 173 s each on 4 vCPUs (AMD EPYC).", "ωB97X-D3(BJ) relaxations of a cation, with its vibrations, and its single points in four functionals and with spin–orbit coupling, in PySCF, 3 runs (14 to 23 atoms): 488 to 3,937 s each on 8 vCPUs (AMD EPYC).", "ωB97X-D3(BJ) relaxations of an anion, with its vibrations, and its single points in four functionals and with spin–orbit coupling, in PySCF, 3 runs (14 to 23 atoms): 1,282 to 5,684 s each on 8 vCPUs (AMD EPYC).", "ωB97X-D3(BJ) relaxations of an anion, with its vibrations, and its single points in four functionals and with spin–orbit coupling, in PySCF, 3 runs (2 to 14 atoms): 16 to 557 s each on 4 vCPUs (AMD EPYC).", "ωB97X-D3(BJ) relaxations of a neutral species, with its vibrations, and its single points in four functionals and with spin–orbit coupling, and its ions at that structure, its Hartree–Fock orbitals and its dipole in small fields, in PySCF, 2 runs (2 to 9 atoms): 21 to 333 s each on 4 vCPUs (AMD EPYC).", "ωB97X-D3(BJ) relaxations of a cation, with its vibrations, and its single points in four functionals and with spin–orbit coupling, in PySCF, 2 runs (2 to 9 atoms): 16 to 185 s each on 4 vCPUs (AMD EPYC, Intel Xeon)."]}